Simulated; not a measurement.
{"formula": "Hf3Mn2Au", "space_group": "P4/mmm", "property": "orbital make-up of the electronic states", "method": {"name": "r²SCAN, with Löwdin's projections of the states", "program": "our DFT code", "known_error": "In our tests on 61 crystals, our DFT code and VASP agreed within 0.05 eV on a centre and 1 point on a share nine times in ten, but another choice of orbitals often changes a share by 10 to 60% of itself, and typically moves a centre by 0.1 eV, or by 0.3 for an early metal's d and 0.7 for a metal's p."}, "notes": ["Our DFT code projects the states on free atoms' orbitals, made orthogonal by Löwdin's method, and our own script averages over energy, so counts and shares are approximate.", "A shell's centre is the mean energy of the middle 80% of its filled states, over all its element's atoms, and its marks are the means around their 10% and 90% points. Its count includes its share of the bonds, so a formally empty shell has one too.", "Energies are from the Fermi level, and states are counted down to −12 eV, or −17 for Hf 5d. A shell may have gaps between its marks, so its centre is a mean and needn't be a level. Weight in a distant band can pull a mark far out, and the centre too.", "Densities of states are of both spins, and are converged to about 5%, except beside narrow peaks and in dips. Those at the Fermi level are averaged over about 0.1 eV, so beside a steep edge they take in its tail.", "The rest of the states lies in shells that aren't named, such as most elements' outer s, or in no orbital, as between the atoms. Most metals' empty p shells aren't projected on, so their neighbours' counts and shares take in part of that weight.", "These states are calculated without spin–orbit coupling, which would split Au 5d and Hf 5d.", "The remaining notes are on the crystal's structure and ground state.", "r²SCAN can give a metal moments that are too large, or that the real one lacks, and can choose the wrong order.", "r²SCAN's large moments on Mn made several metals' volumes over 5% too large in our tests."], "values": {"filled_shells": {"Hf 5d": {"electrons_per_atom": 3.2, "centre_eV": -2.16, "lower_mark_eV": -5.1, "upper_mark_eV": -0.4}, "Mn 3d": {"electrons_per_atom": 5.7, "centre_eV": -2.35, "lower_mark_eV": -3.5, "upper_mark_eV": -0.5}, "Au 5d": {"electrons_per_atom": 9.5, "centre_eV": -5.45, "lower_mark_eV": -6.3, "upper_mark_eV": -3.8}}, "states_at_the_fermi_level_per_eV_per_atom": 1.03, "mean_states_per_eV_per_atom_in_ranges_from_the_fermi_level": {"−1.5 to 0 eV": 0.84, "−0.3 to 0 eV": 0.96, "0 to 0.3 eV": 0.89, "0 to 1.5 eV": 0.88}, "shares_at_the_fermi_level_percent": {"Hf 5d": 40, "Mn 3d": 39, "Au 5d": 2, "the rest": 19}, "states_at_the_fermi_level_per_eV_per_atom_of_its_element": {"Hf 5d": 0.82, "Mn 3d": 1.2, "Au 5d": 0.11}}, "structure": {"cell": {"a": 3.243, "c": 10.38}, "sites": [["Hf", "1a", 0, 0, 0], ["Hf", "2g", 0, 0, 0.3214], ["Mn", "2h", 0.5, 0.5, 0.1621], ["Au", "1d", 0.5, 0.5, 0.5]], "relaxed_in": "r²SCAN", "starting_structure": "a calculated one from the Alexandria database"}, "ground_state": {"method": "r²SCAN", "program": "our DFT code", "energy_above_hull_meV_per_atom": 130, "magnetic_order": "antiferromagnetic"}, "notes_on_the_results": {"notes": ["Within 1.5 eV of the Fermi level the density of states, per eV and atom and averaged over about 0.1 eV, is highest (1.15) at +0.95 eV. It stays above half of that from −1.28 to +1.43 eV. Within 1.5 eV of the Fermi level it is lowest (0.50) at the upper end of that range."]}, "run_times": {"this_property": ["Our DFT code, r²SCAN single point with density of states (12 atoms, 363 k-points, 1,600-point k-mesh for the density of states, spin-polarised): 1.9 min on 16 vCPUs (Intel Xeon)."]}}